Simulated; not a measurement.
{"formula": "ScIr2", "space_group": "Fd-3m", "property": "relaxed structure and ground state", "method": {"name": "PBE+D3", "program": "dft", "in_general": "The crystal is relaxed with density functional theory in a plane-wave PAW code, using PBE+D3, with spin. That is PBE, a GGA functional, with the D3(BJ) correction for dispersion forces. DFT starts from a learned potential's guess (PET-MAD or PET-OMat) where that lies near the starting structure, and from the starting structure too where the guess goes far. A few collinear magnetic orders are tried wherever a moment survives, and the relaxation keeps the starting symmetry unless such an order lowers it. All this is at 0 K, for perfectly ordered crystals, without zero-point energy, spin–orbit coupling or a Hubbard U."}, "structure": {"origin_choice": 2, "cell": {"a": 7.336}, "sites": [["Sc", "8a", 0.125, 0.125, 0.125], ["Ir", "16d", 0.5, 0.5, 0.5]], "relaxed_in": "PBE+D3", "starting_structure": "a measured one from the Crystallography Open Database", "before_relaxation": {"space_group": "Fd-3m", "origin_choice": 2, "cell": {"a": 7.348}, "sites": [["Sc", "8a", 0.125, 0.125, 0.125], ["Ir", "16d", 0.5, 0.5, 0.5]]}}, "values": {"volume_Å3_per_atom": 16.45, "density_g_per_cm3": 14.45, "formation_energy_eV_per_atom": -0.728, "band_gap_eV": 0.0, "magnetic_order": "none"}, "measured": ["Measured at an unlisted temperature: a = 7.348 Å (Compton and Matthias, Acta Crystallographica 12, 651, 1959; COD 2310175). The relaxed volume is 0.5% smaller."], "notes_on_the_results": {"notes": ["Relaxed ScIr₂: space group Fd-3m, 6 atoms in the primitive cell, 16.45 Å³ per atom, 14.45 g/cm³", "Neighbours: Sc has 12 Ir at 3.04 Å and 4 Sc at 3.18 Å. Ir has 6 Ir at 2.59 Å and 6 Sc at 3.04 Å [icosahedron].", "Formation energy: −0.728 eV per atom, from hcp Sc (space group P6_3/mmc) and fcc Ir (space group Fm-3m).", "Magnetism: no moments. No lower state came from starting with parallel spins.", "Band gap (PBE+D3): none, so it is a metal. The density of states at the Fermi level, averaged over about 0.1 eV, is 0.63 per eV per atom."]}, "run_times": {"this_calculation": ["PBE+D3 single point, 5 runs (6 atoms): from 4 s (5×5×5 k-mesh, spin-polarised) to 5 s (1,024 k-points) on 4 vCPUs (Intel Xeon), summing to 21 s.", "PBE+D3 relaxation (6 atoms, 7×7×7 k-mesh, 5 steps): 5 s on 4 vCPUs (Intel Xeon).", "PBE+D3 single point with band energies (6 atoms, 432 k-points, bands at 96 k-points): 6 s on 4 vCPUs (Intel Xeon).", "s-dftd3, D3 dispersion energies at several volumes (6 atoms): 1 s on 4 vCPUs (AMD EPYC).", "Together these used 2.2 vCPU-minutes."]}}